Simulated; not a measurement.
{"formula": "Zr6NiSb2", "space_group": "P-62m", "property": "optical response and colour of a metal", "method": {"name": "r²SCAN", "program": "dft", "known_error": "In our tests on 21 metals, its reflectance near 633 nm missed the measured one by 4 percentage points in the median, but by 19 to 28 in copper, TiN and AuAl₂, and in an earlier test by 38 in VN."}, "notes": ["The spectrum is that of independent particles, without local fields or spin–orbit coupling. The free electrons' damping isn't calculated, but taken as 0.1 eV. The transitions between bands are smeared by 0.1 eV, and their lifetimes, which would smooth peaks and dips, are left out.", "A reflectance is a flat surface's at normal incidence, and the colour is that of its mirror reflection in daylight. They and ε are means over polarisations. The film is free-standing and has that mean ε, and the sunlight is AM1.5G. The sphere is far smaller than the wavelength, and a value for a range is a mean over photon energy.", "The lowest plasmon is taken as the first energy at which ε₁ rises through zero with an ε₂ under 2, or under 5 if that zero is sharp. The strongest peak of energy loss can lie far higher. Over 8 eV ε₁ often grazes zero, so the plasmon can be many eV wide, and another zero could have counted. Its energy hasn't been tested against measurement."], "structure": {"cell": {"a": 7.768, "c": 3.679}, "sites": [["Zr", "3f", 0.4032, 0, 0], ["Zr", "3g", 0.7603, 0, 0.5], ["Ni", "1a", 0, 0, 0], ["Sb", "2d", "1/3", "2/3", 0.5]], "relaxed_in": "r²SCAN", "starting_structure": "a calculated one from the Materials Project"}, "values": {"unscreened_plasma_energy_of_free_electrons_eV": 3.09, "least_unscreened_plasma_energy_over_polarisations_eV": 1.66, "polarisation_of_plasmon_and_onset": "along c", "lowest_plasmon_eV": 16.98, "interband_onset_eV": null, "reflectance_percent": {"450 nm": 48, "550 nm": 52, "633 nm": 50, "650 nm": 50}, "permittivity_at_633_nm": {"ε1": 4.3, "ε2": 19}, "interband_ε2": {"0.5 eV": 41, "0.75 eV": 34, "1 eV": 31, "1.25 eV": 33, "1.5 eV": 30, "2 eV": 20, "3 eV": 13, "5 eV": 9.5}, "colour_CIELAB": {"L*": 77, "a*": 0, "b*": 5, "C*": 5}, "sunlight_absorbed_by_an_opaque_piece_percent": 45, "daylight_through_a_10_nm_film_percent": 25, "width_of_hyperbolic_range_eV": 0.0, "absorption_of_a_small_sphere_in_water_um2_per_um3": {"400 to 700 nm": 15, "700 to 1350 nm": 4.8}, "mean_interband_ε2_from_800_to_2500_nm": 33}, "ground_state": {"method": "r²SCAN", "program": "dft", "energy_above_hull_meV_per_atom": 0, "magnetic_order": "none"}, "notes_on_the_results": {"notes": ["The free electrons' plasma energy is 3.09 eV (1.7 across c and 4.8 along c). The plasmon is given for light polarised along c, where the crystal conducts best. That polarisation's ε₁ first rises through zero at 1.00 eV, but with an ε₂ of 23 that is too damped to count as a plasmon. The lowest zero that is sharp, or has little loss, is the plasmon at 16.98 eV.", "For light polarised along c, the ε₂ of the transitions between bands is already over 1 at 0.3 eV, the lowest energy that is looked at, so no onset is given. A clear window, in which it stays under 1 just above the plasmon, is looked for only where the plasmon lies under 5 eV.", "At 633 nm, by axis, ε is 7.0 + 19i across c and −1.2 + 20i along c. Depending on the polarisation, it reflects 48% across c and 54% along c, a contrast of 6 points.", "The absorption of a small sphere of it in water has no strong, clear peak between 0.5 and 5 eV, but rises to 52 μm² per μm³ by 5 eV. The sphere's plasmon needs ε₁ near −3.5 and a small ε₂.", "From 1.45 eV to 2.45 eV, ε₁ is negative for one polarisation and positive for another, and that is the widest of several such stretches. But to count as hyperbolic it has to be larger in size than ε₂ in both, and no such range is 0.05 eV wide. Within that stretch it comes nearest at 2.12 eV, where ε is 4.4 + 22i across c and −3.9 + 19i along c."]}, "run_times": {"this_property": ["r²SCAN single point with independent-particle optics (9 atoms, 432 k-points, 152 bands, k·p interpolation between the k-points): 2.5 min on 4 vCPUs (AMD EPYC)."]}}